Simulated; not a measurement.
{"formula": "Mg4TeSe2S", "space_group": "P-4m2", "property": "point defect", "of": {"defect": "Li on Mg's site", "site": ["Mg", "2g", 0, 0.5, 0.1467]}, "method": {"name": "HSE06 supercell at one k-point, with the atoms held where r²SCAN+rVV10 left them after a search in PBEsol, and corrected for its size", "program": "VASP 6.6.1, with our DFT code for the band gap and the permittivities, and pydefect 0.10.1 for the correction", "known_error": "Only two deep acceptors' levels were checked, which were 0.06 and 0.13 eV deeper than measured; it binds localised holes less deeply than our study in r²SCAN, by up to 2 eV in the widest gaps."}, "notes": ["Only the nearest neighbours are listed, so longer bonds may be left out.", "The remaining notes are on the crystal's structure and ground state.", "The gap in r²SCAN+rVV10 is typically 20 to 30% too narrow, by our tests."], "caution": "Some of these results are doubtful; see the notes after them.", "values": {"host_band_gap_eV": 2.86, "stable_charges": [0, -1], "further_charges_may_be_stable": true, "transition_levels": [{"charges": "0/-1", "above_valence_band_eV": 0.71, "below_conduction_band_eV": 2.15}]}, "structure": {"cell": {"a": 4.259, "c": 11.794}, "sites": [["Mg", "2g", 0, 0.5, 0.1467], ["Mg", "2g", 0, 0.5, 0.6077], ["Te", "1a", 0, 0, 0], ["Se", "2f", 0.5, 0.5, 0.2702], ["S", "1d", 0, 0, 0.5]], "relaxed_in": "r²SCAN+rVV10", "starting_structure": "a calculated one, made by putting other elements into a structure from the Materials Project or the Crystallography Open Database and relaxing it with the learned potential PET-OMat"}, "ground_state": {"method": "r²SCAN+rVV10", "program": "our DFT code", "energy_above_hull_meV_per_atom": 48, "magnetic_order": "none"}, "notes_on_the_results": {"notes": ["Charges from +1 to −1 were calculated, in a supercell of 48 atoms whose images lie 9.5 Å apart. There, at one mean-value k-point, away from Γ, VASP relaxed ten defect structures with PBEsol, and then, with r²SCAN+rVV10, the best at each charge that the defect held. A relaxation stops, often at its first step in the second functional, once it is predicted to gain under 4 meV more in the first or 8 meV in the second, and that gain is counted. One that runs out of steps may have up to 50 meV left. The size correction (after Kumagai and Oba) uses a static permittivity of 6.8 to 6.9 by axis. Of two sites it is on the one that is lowest at a charge of −1, by 0.06 eV in PBEsol. Its other charges were started only there, and on another site its levels may differ.", "VASP then ran HSE06 on two of the defect's structures and on the perfect cell, with the atoms held. Those are the states that were stable in r²SCAN or might become so, and the hybrid hasn't tested any other charge. The valence-band top is the perfect cell's highest level, moved by r²SCAN's step from its k-point to the true top, and the gap of 2.9 eV is HSE06's by our DFT code. These values leave out spin–orbit coupling, which narrows the ground state's gap by 0.05 eV.", "As the Fermi level rises through the gap, the defect's charge goes from 0 to −1. (0/−1) lies 0.71 eV above the valence-band top and 2.15 eV below the conduction-band bottom. No positive state was found to be stable in the gap (but no starting structure put a second hole into the first one's distortion).", "Counting from the valence-band top, the study from r²SCAN+rVV10's energies, in the same gap, has (0/−1) at 1.11 eV. That study's energy at a charge of 0 isn't plain r²SCAN's, whose self-interaction tends to spread a carrier. The trapped hole's energy is taken from its orbital, as calculated in the same structure without that carrier.", "At a charge of −1, it has 2 Se at 2.54 Å and 2 Te at 2.70 Å, where Mg had 2 Se at 2.58 Å and 2 Te at 2.74 Å. At a charge of 0, with one unpaired electron and 82% of the atoms' spin on two Te, it has 2 Se at 2.43 Å and 2 Te at 2.86 Å, where Mg had 2 Se at 2.58 Å and 2 Te at 2.74 Å, and lies 0.5 Å off the site.", "With self-interaction taken out, the study in r²SCAN traps a hole 1.11 eV from the valence-band top, at a charge of 0. Methods can differ by half an eV or more on such a carrier, even on one structure.", "HSE06 often makes so wide a gap too narrow, by a few tenths of an eV or, in the widest, by over 2 eV, so levels may lie further from one edge or both than is given, and one just inside the true gap may be missed."]}, "run_times": {"this_property": ["Our DFT code, r²SCAN single point, 2 runs (8 atoms): 8 s (50 k-points) and 14 s (196 k-points) on 4 vCPUs (AMD EPYC).", "Our DFT code, r²SCAN single point with band energies, 2 runs (8 atoms, 50 k-points): 8 s (bands at 11 k-points) and 14 s (bands at 41 k-points) on 4 vCPUs (AMD EPYC).", "Our DFT code, HSE06 single point with band energies (8 atoms, 50 k-points, bands at 3 k-points): 52 s on 16 vCPUs (AMD EPYC).", "Our DFT code, r²SCAN single point with band energies (8 atoms, 147 k-points, bands at 4 k-points): 11 s on 4 vCPUs (AMD EPYC).", "Our DFT code, r²SCAN DFPT Γ-point phonons, permittivity and Born charges with their ground state (8 atoms, 100 k-points, further k-points of its own for the field's response): 35 s on 16 vCPUs (AMD EPYC).", "pydefect, finite-size charge corrections, 13 runs: 2 to 3 s each on 4 vCPUs, summing to 31 s.", "Its runs, timed or not, include those on the perfect crystal, and the semilocal search for the defect's structures."]}}